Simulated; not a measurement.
{"formula": "SrNb2O6", "space_group": "P2_1/c", "property": "point defect", "of": {"defect": "interstitial Nb"}, "method": {"name": "r²SCAN supercell at one k-point, searched from several starting structures in PBEsol, relaxed in VASP, given its energies by single points in our DFT code, corrected for its size, and set against HSE06's band edges", "program": "VASP 6.6.1 for the supercells' structures, with our DFT code for their energies, our DFT code for the band edges and the permittivity, and pydefect 0.10.1 for the correction", "known_error": "This sort of defect wasn't checked systematically, but donors' levels deeper than 0.1 eV were 0.4 eV from measured ones on average, and anion vacancies' 0.6 eV; formation energies were 0.5 eV off for Schottky and Frenkel pairs, nearly all in halides, and a like calculation of neutral oxygen vacancies was 0.8 eV off. All those tests but the oxygen vacancies' had VASP's energies for the supercells, and not our DFT code's. The cells weren't relaxed again in our DFT code, which would usually change the energies only slightly. A capture's relaxation and emission peak are more sensitive to that."}, "notes": ["Charges from +5 to +1 were calculated, in a supercell of 72 atoms whose images lie 9.5 Å apart. There, at one mean-value k-point, away from Γ, VASP relaxed 13 defect structures with PBEsol, and then, with r²SCAN, the best at each charge that the defect held. A relaxation stops, often at its first step in the second functional, once it is predicted to gain under 4 meV more in the first or 8 meV in the second, and that gain is counted. One that runs out of steps may have up to 50 meV left. The size correction (after Kumagai and Oba) uses a static permittivity of 16 to 51 by axis.", "The remaining notes are on the crystal's structure and ground state.", "In a wide-gap oxide of Ti, V, Nb, Ta, Mo or W, the gap in r²SCAN is typically 0 to 15% below the measured edge of absorption, by our tests."], "caution": "Some of these results are doubtful; see the notes after them.", "values": {"host_band_gap_eV": 4.53, "stable_charges": [5, 3, 2, 1, 0], "further_charges_may_be_stable": true, "transition_levels": [{"charges": "+5/+3", "above_valence_band_eV": 3.43, "below_conduction_band_eV": 1.1}, {"charges": "+3/+2", "above_valence_band_eV": 3.68, "below_conduction_band_eV": 0.85}, {"charges": "+2/+1", "above_valence_band_eV": 3.84, "below_conduction_band_eV": 0.69}, {"charges": "+1/0", "above_valence_band_eV": null, "below_conduction_band_eV": null}], "formation_energy_with_fermi_level_at_valence_band_top_eV": {"+5": -16.16, "+4": -12.55, "+3": -9.3, "+2": -5.62, "+1": -1.78, "0": null}, "formation_energy_with_fermi_level_in_mid_gap_eV": -4.83, "growth_for_these_energies": {"favours_the_defect": "most", "chemical_potentials_from_elements_at_0_K_eV": {"Nb": -0.62}, "in_equilibrium_with": ["solid SrNb₈O₁₄ from the Materials Project", "solid SrNb₂O₄ from the Materials Project"]}, "opposite_growth": {"chemical_potentials_from_elements_at_0_K_eV": {"Nb": -7.82}, "in_equilibrium_with": ["O₂ gas at 1000 K and 1 bar", "solid Sr₂Nb₂O₇ from the Materials Project"], "adds_to_formation_energy_eV": 7.2}, "unpaired_electrons": {"+5": 0, "+3": 0, "+2": 1, "+1": 0}, "capture_of_a_carrier": {"charge_before": 3, "captures": "hole", "zero_phonon_line_eV": 3.25, "relaxation_energy_eV": 1.02, "mean_phonon_energy_meV": 66, "huang_rhys_factor": null, "classical_barrier_to_nonradiative_capture_eV": null, "emission_peak_if_radiative_eV": 2.23, "emission_width_at_300_K_eV": 0.66}}, "structure": {"cell": {"a": 7.717, "b": 5.601, "c": 11.046, "beta": 90.32}, "sites": [["Sr", "4e", 0.2499, 0.0352, 0.0391], ["Nb", "4e", 0.0122, 0.5258, 0.144], ["Nb", "4e", 0.4765, 0.0336, 0.3573], ["O", "4e", 0.0336, 0.7187, 0.9743], ["O", "4e", 0.0483, 0.6373, 0.712], ["O", "4e", 0.2486, 0.1408, 0.3711], ["O", "4e", 0.2508, 0.0328, 0.6462], ["O", "4e", 0.4491, 0.6421, 0.7129], ["O", "4e", 0.4668, 0.7195, 0.9743]], "relaxed_in": "r²SCAN", "starting_structure": "a measured one from the Crystallography Open Database"}, "ground_state": {"method": "r²SCAN", "program": "our DFT code", "energy_above_hull_meV_per_atom": 0, "magnetic_order": "none"}, "notes_on_the_results": {"notes": ["Aligned by the mean electrostatic potential, HSE06's valence-band top lies 0.72 eV below r²SCAN's, and its conduction-band bottom 0.30 eV above r²SCAN's, whose gap is 3.51 eV with the supercell's settings. Unless it is said below, a deep level stays put while those edges move, so its depth changes by that edge's shift.", "The formation energies and levels are from single points in our DFT code with r²SCAN, at the same k-point, on the structures that VASP relaxed: the perfect cell's and the defect's at charges of +5, +4, +3, +2 and +1. The elements' energies are our DFT code's too, as the chemical potentials are. The structures, the spins, the orbitals that decide which states count, the band masses and the relaxation that follows a capture are VASP's. So are r²SCAN's own gap and band edges above, and the energy by which the perfect crystal traps a carrier, which therefore compares only roughly with the energies here.", "The level (+5/+3) takes more than one electron at once (negative U), and there the charge +4 lies 0.18 eV higher. The level (+1/0) isn't settled: at a charge of 0, its electron might trap itself in so polar a crystal, and no distortion that would trap it was calculated. It isn't known whether the defect can turn negative.", "At a charge of +3, it has 6 O at 2.05 to 2.17 Å. At a charge of +2, with one unpaired electron and 62% of the atoms' spin on one Nb, it has 6 O at 2.09 to 2.19 Å. At a charge of +1, it has 6 O at 2.07 to 2.24 Å. At a charge of +5, it has 6 O at 2.01 to 2.20 Å.", "From its element at 0 K, whatever else that would form, it costs 0.62 eV less.", "At a charge of +3 the defect can capture a hole from the valence-band top, which frees 3.25 eV. The atoms then move, by 2.2 amu^½ Å in mass-weighted distance, and give 1.02 eV to phonons, so the emission peaks at 2.23 eV. Of that relaxation, 0.37 eV is the correction for the cell's size, mostly for the ions' polarisation beyond it. The motion and its forces are only those within the cell. By the forces that set off that motion, the phonons' mean energy is 66 meV. That makes the band 0.61 eV wide at half its height in the cold, and 0.66 eV at 300 K. The classical barrier to capture and the Huang–Rhys factor are too sensitive to the small forces that were left on the initial structure to be given. Any error in HSE06's gap passes into these energies. This capture is at the level (+4/+3), 3.25 eV above the valence-band top and 1.28 eV below the conduction-band bottom. That isn't among the levels above, since the state at a charge of +4 misses being stable by 0.18 eV where it comes nearest. In that state, with one unpaired electron and 57% of the atoms' spin on one Nb, it has 6 O at 2.04 to 2.12 Å. Stiff modes rule the phonons' mean energy, so a Huang–Rhys factor made from it would be a lower bound. The hole is taken from its band's edge, though by this method it first traps itself in this crystal, by 0.84 eV, which would lower the zero-phonon line by as much. In our tests in GaN, this method's emission peaks were 0.15 to 0.9 eV too low.", "Where Nb has a partly filled d or f shell, its levels are less sure, since r²SCAN misplaces such a shell. At a charge of +5 the correction for the cell's size is 1.8 eV. It takes the charge as a point, and hasn't been tested here at so high a charge, so what rests on that state is less sure than usual.", "These further numbers aren't settled. With a calculated band mass of 2.2 free-electron masses, a hydrogen-like model would bind the electron at a charge of 0 by roughly 0.035 eV.", "These numbers aren't settled, and are only for information. With the Fermi level at the valence-band top, the formation energy came out at 2.72 eV or less at a charge of 0. A bound isn't a run's energy, but that of the next charge with a weakly bound carrier added.", "O₂ is taken as no richer than at 1000 K and 1 bar, and all else is at 0 K. With the Fermi level less than 3.23 eV above the valence-band top its energy is below zero, so it would form until it had pushed the Fermi level back.", "The size correction reaches 1.8 eV, so the energy at a charge of +5 is less sure. The charge +2 is stable by only 0.08 eV, which is within this method's error, so it may not be stable at all. Each charge's spin was chosen in PBEsol, at a k-point that splits degenerate levels, so a higher one may be the true one. Only its likeliest places were calculated, so a lower one may have been missed. Only the nearest neighbours are listed, so longer bonds may be left out. In such a compound of Nb, HSE06's gap may be too wide as well as too narrow, and the levels' depths err with it. The edges' error also passes into the formation energies of charged states, and of those with a shallow or localised carrier."]}, "run_times": {"this_property": ["Our DFT code, r²SCAN single point, 8 runs: from 18 s (73 atoms, 1 k-point, charged cell) to 1.9 min (73 atoms, 1 k-point, spin-polarised, charged cell) on 4 vCPUs (Intel Xeon), summing to 7.6 min.", "Our DFT code, HSE06 single point (36 atoms, 18 k-points): 1.7 min on 16 vCPUs (AMD EPYC 9R45).", "Our DFT code, r²SCAN single point with band energies (36 atoms, 48 k-points, bands at 4 k-points): 35 s on 4 vCPUs (Intel Xeon 6975P-C).", "Our DFT code, r²SCAN DFPT Γ-point phonons, permittivity and Born charges with their ground state (36 atoms, 24 k-points, further k-points of its own for the field's response): 7 s on one H100 GPU.", "pydefect, finite-size charge corrections, 20 runs: 2 to 3 s each on 4 vCPUs (AMD EPYC), summing to 44 s.", "Its runs, timed or not, include those on the perfect crystal, and any on an element, but not those behind its hull of competing phases."]}}